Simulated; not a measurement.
{"formula": "RePOCl8", "space_group": "Pnma", "property": "relaxed structure and formation energy", "method": {"name": "r²SCAN+rVV10", "program": "dft", "known_error": "On crystals of molecules or chains in our tests, it missed measured formation enthalpies by 0.07 eV per atom and volumes by 3% on average. Its competing phases and elements may have used any of our builds. Put on one zero, their energies agreed within 0.13 meV per atom in nine of ten, but about one magnetic run in fifty ended in another state."}, "notes": ["A learned potential took the relaxation's first steps, and DFT finished it. No distortion of lower symmetry was looked for, except any that an order of spins or orbitals brings, so the crystal may be unstable against one.", "The values with spin–orbit coupling rest on a further run, with no atom moved and the spins started along c. All the others leave it out.", "The hull is built from a list of measured and predicted phases of these elements, in the same method. Most of those were relaxed by a learned potential and then loosely by DFT, which in a few left the potential's cell as it was.", "In our tests the cohesive energies of 22 transition metals missed by 0.4 eV per atom on average, and a compound carries its elements' errors in proportion.", "The cohesive energy is relative to free atoms, and not to free molecules.", "A label such as Cl1 counts that element's sites, in the structure's order.", "The formation energy is relative to hcp Re, black P (measured enthalpies usually start from red P or else from white P, which lies higher), O₂ molecules and Cl₂ molecules.", "Our list of phases has no other structure of this formula, so none was compared.", "Without a U, the gap in r²SCAN+rVV10 of a compound with moments on an open d shell can be several times too narrow.", "The magnetic orders were compared without spin–orbit coupling, which is strong on Re, and can change which is lowest.", "r²SCAN+rVV10 can choose the wrong magnetic order, or give one to a crystal that really has none."], "caution": "Some of these results are doubtful; see the notes after them.", "structure": {"cell": {"a": 16.212, "b": 7.802, "c": 8.577}, "sites": [["Re", "4c", 0.149, 0.25, 0.0846], ["P", "4c", 0.0749, 0.25, 0.713], ["O", "4c", 0.0706, 0.25, 0.8864], ["Cl", "4c", 0.0306, 0.25, 0.2357], ["Cl", "4c", 0.23, 0.25, 0.293], ["Cl", "4c", 0.2635, 0.25, 0.915], ["Cl", "4c", 0.4621, 0.25, 0.8701], ["Cl", "8d", 0.1317, 0.0482, 0.6264], ["Cl", "8d", 0.1392, 0.5382, 0.0536]], "relaxed_in": "r²SCAN+rVV10", "before_relaxation": {"source": "a measured one from the Crystallography Open Database", "space_group": "Pnma", "cell": {"a": 16.29, "b": 7.91, "c": 8.77}, "sites": [["Re", "4c", 0.1464, 0.25, 0.0804], ["P", "4c", 0.0753, 0.25, 0.7136], ["O", "4c", 0.0716, 0.25, 0.8786], ["Cl", "4c", 0.0272, 0.25, 0.2202], ["Cl", "4c", 0.2247, 0.25, 0.2879], ["Cl", "4c", 0.2616, 0.25, 0.9216], ["Cl", "4c", 0.4644, 0.25, 0.8674], ["Cl", "8d", 0.1307, 0.0534, 0.6297], ["Cl", "8d", 0.1393, 0.5346, 0.0546]]}}, "values": {"formation_energy_eV_per_atom": -1.065, "energy_above_hull_meV_per_atom": 0, "cohesive_energy_eV_per_atom": 3.33, "band_gap_eV": 0.28, "gap_is_direct": false, "least_direct_gap_eV": 0.34, "density_g_per_cm3": 3.16, "volume_Å3_per_atom": 24.65, "magnetic_order": "ferromagnetic", "kind_of_order_is_decided_in_this_method": false, "net_moment_μB_per_formula_unit": 2.0, "formation_energy_with_spin_orbit_eV_per_atom": -1.062, "band_gap_with_spin_orbit_eV": 0.28, "dimensions_of_bonding": 0, "is_polar": false, "nearest_neighbours_Å": {"P–O": 1.49, "P–Cl": 1.96, "Re–O": 2.12, "Re–Cl": 2.22}, "neighbours": {"Re": "1 O at 2.12 Å and 5 Cl at 2.22 to 2.36 Å [ReOCl₅ octahedron, angles 82 to 98°]", "P": "1 O at 1.49 Å and 3 Cl (1 at 1.96 and 2 at 1.97 Å)", "O": "1 P at 1.49 Å and 1 Re at 2.12 Å (P–O–Re 141°)", "Cl1, Cl2, Cl3 and Cl6": "1 Re at 2.22 to 2.36 Å", "Cl4 and Cl5": "1 P at 1.96 to 1.97 Å"}, "lowest_mixture_of_other_formulas": [{"formula": "ReCl5", "space_group": "P2_1/c", "share_of_atoms": 0.545, "formation_energy_eV_per_atom": -0.857, "structure_is_from": "the Materials Project"}, {"formula": "POCl3", "space_group": "Pnma", "share_of_atoms": 0.455, "formation_energy_eV_per_atom": -1.275}], "energy_above_that_mixture_meV_per_atom": -18}, "measured": ["Measured at an unlisted temperature: a = 16.290 Å, b = 7.910 Å and c = 8.770 Å (Klingelhoefer et al., Zeitschrift für Naturforschung B 39, 135, 1984; COD 7222745). The relaxed volume is 4.0% smaller. In the measured cell, the relaxed fractional coordinates put every atom within 0.15 Å of its measured place. One P atom's nearest O in the measured crystal lies at 1.45 Å, and in the relaxed one those two lie 1.49 Å apart. Either the calculation or the measurement may be at fault, since published coordinates are often much less sure than the cell.", "Measured: volume 25.68 Å³/atom (diffraction)."], "notes_on_the_results": {"notes": ["Through its 1 O and 5 Cl, Re shares a corner with 1 P. Through its 1 O and 3 Cl, P shares a corner with 1 Re.", "The strongest bonds, judged by their lengths, form separate RePOCl₈ groups, and the shortest contact between those is Cl–Cl at 3.24 Å.", "The relaxed crystal is itself among the listed phases, one from the Materials Project, and the Materials Project or the COD lists a sample in its space group.", "The magnetic order is undecided, since the lowest states are too close to rank with confidence.", "The band gap is indirect, from the zone-boundary point k = (0.5, 0, 0) to the zone-boundary point k = (0, 0.5, 0.5). Both edges of the gap belong to the majority spin. The least direct gap within one spin lies at the zone-boundary point k = (0, 0.5, 0.5). Here k is in the reciprocal axes of the conventional cell.", "Spin–orbit coupling changes the gap by at most a third, and on average narrows the direct gaps by under a third of the least one, so the bands are taken not to be inverted by it. Its band edges weren't searched for again with spin–orbit coupling, so its gap with that may be too wide."]}, "run_times": {"relaxation_and_ground_state": ["The learned potential PET-MAD, first guess at the structure, which DFT may not use (44 atoms): 19 s on 4 vCPUs (Intel Xeon).", "r²SCAN+rVV10 single point, 11 runs: from 13 s (44 atoms, 18 k-points, light settings) to 79 s (88 atoms, 8 k-points, spin-polarised, light settings) on 16 vCPUs (Intel Xeon), summing to 7.9 min.", "r²SCAN+rVV10 relaxation, 3 runs (44 atoms, spin-polarised): from 79 s to 2.3 min (both of those: 48 k-points, 2 steps) on 16 vCPUs (Intel Xeon), summing to 5.9 min.", "r²SCAN+rVV10 single point with band energies, 4 runs (44 atoms, spin-polarised): from 45 s (48 k-points, bands at 7 k-points) to 91 s (48 k-points, bands at 25 k-points) on 16 vCPUs (Intel Xeon), summing to 4.4 min.", "r²SCAN+rVV10+SOC single point with band energies (44 atoms, 18 k-points, bands at 17 k-points): 2.2 min on 16 vCPUs (Intel Xeon).", "Together these used 5.5 vCPU-hours."]}}